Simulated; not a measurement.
{"formula": "Y2MgPd3Al4", "space_group": "P-4m2", "property": "Bader charges", "method": {"name": "r²SCAN, with Bader's analysis of the density", "program": "our DFT code", "known_error": "In our tests on over 100 crystals, our DFT code's and VASP's mean charges of an element differed by 0.01 e in the median, and by about 0.3 e at most, in perchlorates, where our DFT code's match a calculation with all the electrons."}, "notes": ["Sites are numbered by element in the order of the structure's list, and are given only where an element's atoms differ by 0.05 e or more.", "A Bader charge is not an oxidation state: in a salt it's usually smaller, and in an alloy it also counts how the atoms share the space.", "Our own script averages the atoms' charges, and gives any maximum of the density on a bond between two like atoms of a non-metal or metalloid to those atoms.", "Electrons between the atoms, as in an electride, count as an atom's unless the density has a maximum there."], "structure": {"cell": {"a": 4.132, "c": 11.175}, "sites": [["Y", "2g", 0, 0.5, 0.264], ["Mg", "1a", 0, 0, 0], ["Pd", "1b", 0.5, 0.5, 0], ["Pd", "2g", 0, 0.5, 0.6296], ["Al", "1c", 0.5, 0.5, 0.5], ["Al", "1d", 0, 0, 0.5], ["Al", "2g", 0, 0.5, 0.8493]], "relaxed_in": "r²SCAN", "starting_structure": "a calculated one from the Alexandria database"}, "values": {"mean_charges_e": {"Y": 1.71, "Mg": 1.49, "Pd": -2.75, "Al": 0.83}, "charges_of_unlike_sites_e": {"Pd1": -2.21, "Pd2": -3.02, "Al1": 1.5, "Al2": 1.53, "Al3": 0.15}, "mean_basin_volumes_Å3": {"Y": 16.5, "Mg": 6.5, "Pd": 31.8, "Al": 14.0}}, "ground_state": {"method": "r²SCAN", "program": "our DFT code", "energy_above_hull_meV_per_atom": 92, "magnetic_order": "none"}, "run_times": {"this_property": ["Our DFT code, r²SCAN single point with Bader charges (10 atoms, 432 k-points): 22 s on 4 vCPUs (AMD EPYC)."]}}